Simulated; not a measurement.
{"formula": "CaPd2SnSb", "space_group": "P4/nmm", "property": "Mössbauer parameters", "of": {"nucleus": "121Sb"}, "method": {"name": "r²SCAN", "program": "dft", "known_error": "In our tests its isomer shifts missed 16 measured ones by 0.5 mm/s on average, and its quadrupole couplings missed 83 measured ones of various elements, three of them Sb's, by 10% in the median."}, "notes": ["The parameters are for atoms at rest. Velocities are for the γ ray of 37.13 keV. The coupling is eQVzz, for the ground level's tabulated quadrupole moment Q of −543 mb (Stone, IAEA, INDC(NDS)-0833, 2021).", "The isomer shift is against InSb, from the density at the nucleus by a straight line that is fitted to the measured shifts of 16 sites. In our tests that line put InSb itself at +0.47 mm/s, and not at zero. How well it ranks similar crystals hasn't been tested.", "Spin–orbit coupling is left out, which can move the gradients at and beside Sn and Sb. In our tests it moved some heavy elements' by next to nothing, and Bi's in Bi₂Se₃ by over half."], "caution": "Some of these results are doubtful; see the notes after them.", "values": {"sites": {"Sb": {"isomer_shift_mm_per_s": 1.56, "quadrupole_coupling_mm_per_s": -0.64, "Vzz_1e21_V_per_m2": 1.45, "asymmetry": 0, "Vzz_axis": "along c (towards a neighbouring Pd)"}}}, "structure": {"origin_choice": 2, "cell": {"a": 4.469, "c": 11.103}, "sites": [["Ca", "2c", 0.25, 0.25, 0.2387], ["Pd", "2a", 0.75, 0.25, 0], ["Pd", "2c", 0.25, 0.25, 0.6348], ["Sn", "2b", 0.75, 0.25, 0.5], ["Sb", "2c", 0.25, 0.25, 0.8682]], "relaxed_in": "r²SCAN", "starting_structure": "a calculated one from the Open Quantum Materials Database"}, "ground_state": {"method": "r²SCAN", "program": "dft", "energy_above_hull_meV_per_atom": 53, "magnetic_order": "none"}, "notes_on_the_results": {"notes": ["At Sb, a coarser mesh of k-points changes the quadrupole coupling by 0.13 mm/s.", "By Löwdin's projections, Sb's valence shell holds 1.56 s and 3.67 p electrons, of which the p orbital along the axis of Vzz holds 1.18 electrons, and the two across it 1.25 each on average. These counts move charge from anions to cations, so they compare only between sites with like neighbours, and to about 0.03 electron. In our tests an imbalance of under 0.2 electron followed the gradient poorly. In a few test crystals an s electron was worth about −19 mm/s of shift, and a p electron +1."]}, "run_times": {"this_property": ["r²SCAN single point with electric field gradients (10 atoms, 1,690 k-points): 23 s on 16 vCPUs (Intel Xeon).", "r²SCAN single point with electric field gradients (10 atoms, 784 k-points): 47 s on 4 vCPUs (Intel Xeon).", "r²SCAN single point (10 atoms, 384 k-points): 27 s on 4 vCPUs (AMD EPYC).", "Together these used 11 vCPU-minutes."]}}